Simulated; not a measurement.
{"fragment": "CH3CCHCCH2", "formula": "C5H6", "face": "NiAl(110)", "about": "Part of a network of reactions for the thermal atomic layer deposition of NiAl on itself. The slab was cut from the crystal at rev-vdW-DF2's lattice (a = 2.881 Å), and is 6.2 Å thick, with its lowest 50% of atoms held and Al and Ni outermost. In rev-vdW-DF2 it had the lowest surface energy of 8 endings of 5 low-index faces that aren't polar, each in its smallest cell, at chemical potentials midway between those of the film's equilibria with its two neighbouring solids. In rev-vdW-DF2's tests of this slab with Cl, CO and an adatom, a finer k-mesh than the energies' moved an energy of adsorption by up to 0.02 eV (1.2%), a wider cell (where the site was the same) by 0.01 eV (1.1%), and more held layers by 0.04 eV (2.9%), where the percentages are of those energies' mean size.", "method": "Plane-wave PAW DFT. rev-vdW-DF2 made the structures and vibrations, from starts that learned potentials proposed, and r²SCAN+rVV10, optB88-vdW and RPBE are single points on those structures. optB88-vdW is close kin to rev-vdW-DF2, so their agreement shows little, and RPBE has no dispersion, so it binds large fragments too weakly. A star marks what is adsorbed. Each fragment is alone in its cell on a clean face, where a film that grows is crowded and rough. Energies are electronic, with no zero-point energy unless they say so. The slab is Al32Ni32, with its lowest 32 atoms held, in a cell of 0.94 nm² by 22.5 Å, with a dipole correction. Its k-mesh is 2×2 shifted for structures and 3×3 for energies, which are extrapolated from a Gaussian smearing of 0.2 eV. Each energy had a search for lower electronic states. rev-vdW-DF2's also tested for a magnet, and the other methods have spin only where it found one. Free molecules and solids were relaxed in rev-vdW-DF2 too, in cells and meshes of their own, and each method has one cutoff for them and the slab. Atoms count as bonded within 1.22 times the sum of their covalent radii plus 0.1 Å, and hollows of different stacking aren't told apart. Wavenumbers are with the slab held still, so by the reduced mass the stretch of a bond to one of its atoms is too low, by up to about half where that atom is much the lighter.", "search": "The learned potential PET-MAD relaxed 112 starts, which were made by docking it at random sites. It then tried 96 changes to the lowest. Another learned potential relaxed 144 more starts. DFT relaxed 5 of the proposed structures.", "known_errors": ["Against 9 binding energies of H, O and small molecules on Ru, Rh and Ir, derived from measurements, the mean absolute error was 0.33 eV (29% of the mean size) in rev-vdW-DF2, 0.49 (43%) in r²SCAN+rVV10, 0.33 (29%) in optB88-vdW and 0.29 (25%) in RPBE. In rev-vdW-DF2, all of them were too strong. RPBE's error is mostly that of NH₃ and two alkanes, which it binds too weakly or not at all. In rev-vdW-DF2, 7 differences between them of over 0.2 eV (0.61 on average) were 25% off, and 100% had the right sign. So rev-vdW-DF2 missed our pass mark (0.2 eV and 25%, with differences under 50% off and 85% right in sign). Trends between faces are barely tested. No measured case had a halogen, a precursor or a large ligand, or was on Mo or a compound.", "A random 75 early fragments were searched again, about three times as hard and from another seed. In rev-vdW-DF2 that found a state over 0.1 eV lower (3% of a mean formation energy) in 6 of them, by at most 0.8 eV. The larger ones among them had had about 50 to 65 starts on PET-MAD, where later ones have 112."], "first_starts_that_became_something_else_on_PET-MAD": {"cyclo[C(CH2)C(CH3)CH]*": 3, "cyclo[C(CH3)CH2CCH]*": 1, "CH3C(CH)CCH2*": 1}, "formation_energy_eV": {"reaction": "5 CH4(g) → CH3CCHCCH2* + 7 H2(g)", "rev-vdW-DF2": 5.33, "r²SCAN+rVV10": 5.79, "optB88-vdW": 5.3, "RPBE": 7.14, "range": "1.84 eV, 31% of their mean size (0.49 eV without RPBE)", "signs": "agree"}, "in_rev-vdW-DF2": {"bonded": "C to 1 Ni (×2); C to 1 Al and 1 Ni (×2)", "bonds_to_the_slab_Å": {"C1–Ni(s)": [2.07], "C4–Al(s)": [1.97], "C4–Ni(s)": [2.23], "C5–Ni(s)": [2.09], "C7–Al(s)": [2.03], "C7–Ni(s)": [2.13]}, "own_bonds_Å": {"C1–C4": 1.42, "C4–C5": 1.45, "C5–C7": 1.42, "C7–C8": 1.52}, "bader_charge_e": -1.63, "bader_charges_e": {"C1": -0.16, "C4": -0.69, "C5": -0.12, "C7": -0.7, "C8": 0.01}, "work_function_eV": {"clean": 4.89, "with_it": 4.34}, "d_band_centre_of_the_bonded_atoms_when_clean_eV": -1.53, "largest_move_of_a_slab_atom_Å": 0.29, "wavenumbers_cm-1": "116 127 164 189 235 276 316 371 392 452 516 543 704 865 899 920 965 993 1043 1164 1232 1252 1345 1384 1406 1419 1440 2877 2916 2930 2953 2959 3020", "poses_and_their_eV_above_it_on_the_structures_mesh": [["C to 1 Ni (×2); C to 1 Al and 1 Ni (×2)", 0.0], ["C to 1 Ni; C to 1 Al and 1 Ni (×2); C to 1 Al", 0.15], ["C to 1 Ni (×2); C to 1 Al and 1 Ni (×2)", 0.22], ["C to 1 Al (×2); C to 2 Al and 1 Ni; C to 1 Al and 1 Ni", 0.35], ["C to 1 Ni; C to 1 Al and 2 Ni; C to 1 Al; C to 2 Al and 1 Ni", 0.44]], "structure_Å": "C1 0.00 0.00 1.97; H2 0.66 -0.52 2.68; H3 -1.06 -0.20 2.18; C4 0.36 1.28 1.47; C5 1.57 1.94 1.93; H6 2.12 1.43 2.74; C7 1.94 3.27 1.62; C8 2.95 3.88 2.58; H9 3.61 4.63 2.11; H10 3.59 3.12 3.06; H11 2.40 4.41 3.37; Ni(s) 0.39 -0.38 -0.03; Al(s) -0.66 2.15 0.02; Ni(s) 2.26 1.97 -0.04; Al(s) 1.11 4.40 0.15"}, "run_times": ["a search for a fragment's poses with the learned potential PET-MAD (75 atoms): 400 s on 16 vCPUs (AMD EPYC).", "relaxations with a learned potential, and not DFT (75 atoms): 30 s on one shared H100.", "rev-vdW-DF2 relaxation of a slab, 6 runs (64 to 75 atoms): 23 to 77 s each on 16 vCPUs (AMD EPYC).", "rev-vdW-DF2 single point on a slab, with a search for lower electronic states, 3 runs (64 to 75 atoms): 11 to 169 s each on 16 vCPUs (AMD EPYC).", "r²SCAN+rVV10 single point on a slab, with a search for lower electronic states, 2 runs (64 to 75 atoms): 71 to 122 s each on 16 vCPUs (AMD EPYC).", "optB88-vdW single point on a slab, with a search for lower electronic states, 2 runs (64 to 75 atoms): 18 to 38 s each on 16 vCPUs (AMD EPYC).", "RPBE single point on a slab, with a search for lower electronic states, 2 runs (64 to 75 atoms): 17 to 37 s each on 16 vCPUs (AMD EPYC).", "rev-vdW-DF2 force constants of an adsorbate by finite differences in the DFT code, 2 runs (75 atoms): 337 to 403 s each on 16 vCPUs (AMD EPYC)."]}